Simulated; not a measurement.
{"reaction": "Zn(NMe2)2 → ZnH(NMe2) + MeN=CH2", "what": "β-Hydride elimination from NMe2 in bis(dimethylamido)zinc, in the gas", "ligands": {"NMe2": "dimethylamido"}, "about": "Each species is calculated as one uncharged molecule in vacuum, in its lowest form found, whatever its form in a real solid, liquid or vapour. Molecules are chosen to fill series, and some have never been made.", "series": ["β-Hydride elimination from NMe2 in M(NMe2)2, in the gas", "β-Hydride elimination from X in ZnX2, in the gas", "β-Hydride elimination from NMe2 in Zn(NMe2)Z, in the gas"], "method": {"program": "The DFT code, in Gaussian basis sets, with all electrons and scalar relativity (X2C).", "structures": "Shapes, conformers and spins were searched with the learned potential OrbMol-v2. The lowest few of each spin were then relaxed in PBE0-D3(BJ), which also gave the harmonic vibrations. That used x2c-TZVPPall on C and H, and the energies' basis on other atoms.", "energies": "Single points on those structures, each with a search for lower electronic states, in x2c-TZVPPall (quadruple zeta from K on) with added diffuse functions, and with no counterpoise correction. Open shells are unrestricted, and so is a singlet where that lowers it. Each species has the spin that is lowest in ωB97M-V, which is the main method. ωB97M(2) is a double hybrid.", "CCSD(T)": "On restricted Hartree–Fock orbitals, in x2c-TZVPPall, plus MP2's change on going to x2c-QZVPPall with added diffuse functions. Hf to Hg instead have cc-pwCVTZ-PP and cc-pwCVQZ-PP, with core potentials. The valence is correlated, with any shells just under it, and the rest is frozen. It isn't extrapolated to a complete basis.", "thermal_terms": "An ideal gas at 1 bar, of rigid rotors with PBE0-D3(BJ)'s unscaled harmonic vibrations. The entropy of modes under about 100 cm⁻¹ is damped by Grimme's formula. Only one conformer counts, so entropies and free energies of floppy molecules are rough. All the methods share these terms, and the spin–orbit shift.", "charges_and_bond_orders": "Intrinsic charges and spin populations come from the DFT code's own form of intrinsic atomic orbitals, and bond orders are Wiberg–Mayer indices in similar orbitals.", "spin_orbit_coupling": "Only degenerate radicals' first-order lowering is counted, from their PBE0 orbitals, or for a free atom from the DFT code's built-in PBE atom."}, "check_against_measurements": "This kind of step is unchecked, as the check had no such case. On 16 measured enthalpies of reductive elimination (of H2, CH4, SiH4 or a halogen, mostly from groups 13 and 14), ωB97M-V is off by a mean of 11 kJ/mol (3.7%), and passes the marks that were set beforehand.", "check_of_the_search": "Of 139 random reactions that were searched again, with 2.5 times the effort and other random starts, 0 of 263 species and 2 of 32 saddles came out over 4 kJ/mol lower. The largest fall in a barrier was 41 kJ/mol (13%). The reaction enthalpies moved by a mean of 0.1 kJ/mol (0.04%). That leaves out 1 whose repeat hadn't ended.", "products_less_reactants": {"enthalpy_at_298_K_kJ_per_mol": {"ωB97M-V": 89.7, "PBE0-D3(BJ)": 102.3, "r²SCAN-D4": 96.1, "ωB97M(2)": 95.9, "CCSD(T)": 99.0}, "agreement": "The 5 values agree on its sign. They span 13 kJ/mol, or 14% of ωB97M-V's.", "its_parts_kJ_per_mol": {"ωB97M-V electronic energy": 107.1, "spin–orbit shift": 0.0, "PBE0-D3(BJ) zero-point energy": -17.1, "heating to 298 K": -0.3}, "PBE0-D3(BJ)_entropy_at_298_K_J_per_mol_K": 167, "ωB97M-V_Gibbs_energy_at_1_bar_kJ_per_mol": {"298 K": 40, "500 K": 3, "700 K": -35}, "D3(BJ)_dispersion's_part_of_PBE0's_value_kJ_per_mol": 8.1}, "barrier": {"path": "One step, in the reactant's spin, in which a hydrogen moves from the ligand's β carbon to the centre, through a four-membered ring. No other mechanism was searched, and one may be faster.", "search": "It's the lowest found in 24 tries with the learned potential OrbMol-v2, refined in PBE0-D3(BJ). Only the potential's own saddle, which lies close by, was followed downhill to both sides.", "check_against_measurements": "This reaction counts as unchecked, as the check had too few cases like it. A check on 9 measured activation energies (of β-hydride elimination from alkyls of B, Al and Ga, and of the decay of SiH4, Si2H6 and GeH4) missed its marks, as only 5 gave a saddle in PBE0. With ωB97M-V added for such saddles, 9 of the same cases give one, and ωB97M-V is off by a mean of 10 kJ/mol (6.3%), and most on Si2H6, whose saddle lies under its products. Its changes between like molecules are 83% off, and too few are clear for a verdict.", "from_the_separate_reactants_to_the_saddle_without_tunnelling": {"enthalpy_at_298_K_kJ_per_mol": {"ωB97M-V": 177.0, "PBE0-D3(BJ)": 173.6, "r²SCAN-D4": 162.0, "ωB97M(2)": 179.6, "CCSD(T)": 173.6}, "agreement": "The 5 values agree on its sign. They span 18 kJ/mol, or 10% of ωB97M-V's.", "its_parts_kJ_per_mol": {"ωB97M-V electronic energy": 193.5, "spin–orbit shift": 0.0, "PBE0-D3(BJ) zero-point energy": -15.2, "heating to 298 K": -1.4}, "PBE0-D3(BJ)_entropy_at_298_K_J_per_mol_K": 7, "ωB97M-V_Gibbs_energy_at_1_bar_kJ_per_mol": {"298 K": 175, "500 K": 173, "700 K": 171}, "D3(BJ)_dispersion's_part_of_PBE0's_value_kJ_per_mol": -2.1}, "saddle_in_PBE0-D3(BJ)": {"imaginary_wavenumber_cm⁻¹": 678, "breaking": [{"bond": "C–H", "length_Å": 1.601, "order": 0.46}, {"bond": "Zn–N", "length_Å": 2.039, "order": 0.17}], "forming": [{"bond": "Zn–H", "length_Å": 1.677, "order": 0.18}], "moving_hydrogen's_intrinsic_charge_e": -0.33, "centre's_intrinsic_charge_e": 1.44, "atoms_Å": "Zn 0.000 0.000 0.000; C -0.423 -0.378 -2.815; N 0.436 0.046 -1.744; C 1.655 0.646 -2.214; H -1.338 -0.831 -2.432; H 0.072 -1.123 -3.458; H -0.716 0.460 -3.467; H 1.466 1.541 -2.828; H 2.233 -0.052 -2.839; H 2.293 0.945 -1.380; C -0.173 -0.028 2.156; N 0.830 0.745 1.707; C 0.558 2.168 1.788; H -0.966 0.381 2.790; H 0.067 -1.066 2.375; H -1.249 -0.418 1.038; H -0.297 2.487 1.167; H 0.338 2.476 2.817; H 1.431 2.724 1.449"}}, "rates": {"method": "Transition-state theory for this one path, with no tunnelling or recrossing. It's capped where the step or its reverse would outrun the collisions of hard spheres 5 Å across. It's the forward rate alone, in the high-pressure limit, so a small molecule at a reactor's pressure can be far slower, and a surface far faster. The rates aren't checked against measurements, and an error of 10 kJ/mol changes one 8-fold at 300 °C. The methods share their entropies, whose error can be tenfold too, and isn't in the spread.", "200 °C": {"log10_of_the_rate_per_s": {"ωB97M-V": -6.1, "PBE0-D3(BJ)": -5.7, "r²SCAN-D4": -4.5, "ωB97M(2)": -6.4, "CCSD(T)": -5.8}, "spread_across_methods_in_powers_of_ten": 1.9, "in_ωB97M-V": {"set_by": "the saddle", "ΔH_kJ_per_mol": 177, "log10_of_the_prefactor_of_exp(−ΔH/RT)_per_s": 13.4}}, "300 °C": {"log10_of_the_rate_per_s": {"ωB97M-V": -2.6, "PBE0-D3(BJ)": -2.3, "r²SCAN-D4": -1.2, "ωB97M(2)": -2.8, "CCSD(T)": -2.3}, "spread_across_methods_in_powers_of_ten": 1.6, "in_ωB97M-V": {"set_by": "the saddle", "ΔH_kJ_per_mol": 177, "log10_of_the_prefactor_of_exp(−ΔH/RT)_per_s": 13.5}}, "400 °C": {"log10_of_the_rate_per_s": {"ωB97M-V": -0.1, "PBE0-D3(BJ)": 0.1, "r²SCAN-D4": 1.0, "ωB97M(2)": -0.3, "CCSD(T)": 0.1}, "spread_across_methods_in_powers_of_ten": 1.4, "in_ωB97M-V": {"set_by": "the saddle", "ΔH_kJ_per_mol": 177, "log10_of_the_prefactor_of_exp(−ΔH/RT)_per_s": 13.6}}}, "species": [{"species": "Zn(NMe2)2", "name": "bis(dimethylamido)zinc", "formula": "C4H12N2Zn", "spin": "singlet", "starts_relaxed": {"by the learned potential": 32, "by DFT, until clearly higher": 1}, "in_PBE0-D3(BJ)": {"bonds_to_the_centre": [{"ligand": "NMe2", "count": 2, "distances_Å": {"Zn–N": 1.789}, "bond_order": 0.53, "relaxed_force_constant_N_per_m": 369, "ligand's_intrinsic_charge_e": -0.67}], "angles_degrees": {"N–Zn–N": [180]}, "centre's_charge_e": {"intrinsic": 1.35, "Bader": 1.06}, "dipole_moment_D": 0.02, "highest_filled_level_eV": -5.71, "orbital_gap_eV": 5.3, "zero_point_energy_kJ_per_mol": 426.5, "entropy_at_298_K_J_per_mol_K": 416, "strongest_harmonic_infrared_bands_[cm⁻¹,km/mol]": [[1024, 211], [1242, 122], [2952, 576], [2974, 270], [3097, 111]], "atoms_Å": "Zn 0.000 0.000 0.000; C -0.659 -0.551 -2.719; N 0.353 -0.356 -1.717; C 1.683 -0.451 -2.254; H -1.662 -0.479 -2.292; H -0.576 -1.540 -3.196; H -0.591 0.198 -3.524; H 1.865 0.302 -3.037; H 1.869 -1.436 -2.711; H 2.437 -0.305 -1.479; C -0.507 -0.682 2.718; N -0.347 0.342 1.721; C -0.506 1.664 2.261; H 0.228 -0.580 3.531; H -0.382 -1.678 2.289; H -1.505 -0.648 3.184; H -1.504 1.808 2.706; H 0.229 1.873 3.054; H -0.380 2.427 1.491"}}, {"species": "ZnH(NMe2)", "name": "(dimethylamido)hydridozinc", "formula": "C2H7NZn", "spin": "singlet", "starts_relaxed": {"by the learned potential": 24, "by DFT, until clearly higher": 1}, "in_PBE0-D3(BJ)": {"bonds_to_the_centre": [{"ligand": "H", "count": 1, "distances_Å": {"Zn–H": 1.502}, "bond_order": 0.64, "relaxed_force_constant_N_per_m": 239, "ligand's_intrinsic_charge_e": -0.46}, {"ligand": "NMe2", "count": 1, "distances_Å": {"Zn–N": 1.802}, "bond_order": 0.44, "relaxed_force_constant_N_per_m": 354, "ligand's_intrinsic_charge_e": -0.71}], "angles_degrees": {"H–Zn–N": [180]}, "centre's_charge_e": {"intrinsic": 1.17, "Bader": 0.87}, "dipole_moment_D": 0.22, "highest_filled_level_eV": -5.73, "orbital_gap_eV": 5.27, "zero_point_energy_kJ_per_mol": 230.2, "entropy_at_298_K_J_per_mol_K": 323, "strongest_harmonic_infrared_bands_[cm⁻¹,km/mol]": [[1018, 88], [1239, 71], [2022, 111], [2953, 256], [2975, 133]], "atoms_Å": "Zn 0.000 0.000 0.000; H 0.583 -1.320 0.418; C -1.172 1.873 -1.823; N -0.698 1.585 -0.497; C -0.848 2.706 0.391; H -1.054 1.011 -2.485; H -0.628 2.714 -2.281; H -2.240 2.143 -1.828; H -1.901 3.014 0.488; H -0.289 3.587 0.040; H -0.486 2.471 1.395"}}, {"species": "MeN=CH2", "name": "N-methylmethanimine", "formula": "C2H5N", "smiles": "C=NC", "spin": "singlet"}], "run_times": ["search over shapes, conformers and spins, with the learned potential OrbMol-v2, 3 runs (8 to 19 atoms): 23 to 106 s each on 4 vCPUs (AMD EPYC, Intel Xeon).", "PBE0-D3(BJ) relaxations and vibrations, in the DFT code (19 atoms): 145 s on 8 vCPUs (AMD EPYC).", "single points in four functionals, with PBE0's charges and bond orders, in the DFT code, 2 runs (19 atoms): 110 to 137 s each on 8 vCPUs (AMD EPYC, Intel Xeon).", "PBE0-D3(BJ) relaxations and vibrations, in the DFT code, 2 runs (8 to 11 atoms): 34 to 109 s each on 4 vCPUs (AMD EPYC).", "single points in four functionals, with PBE0's charges and bond orders, in the DFT code, 2 runs (8 to 11 atoms): 23 to 97 s each on 4 vCPUs (AMD EPYC).", "CCSD(T) in a triple-zeta basis, and MP2 in a quadruple-zeta one, in the DFT code, 3 runs (11 to 19 atoms): 41 to 446 s each on 16 vCPUs (AMD EPYC).", "CCSD(T) in a triple-zeta basis, and MP2 in a quadruple-zeta one, in the DFT code (8 atoms): 6 s on 8 vCPUs (AMD EPYC).", "search for the saddle point, with the learned potential OrbMol-v2 (19 atoms): 173 s on 4 vCPUs (Intel Xeon).", "PBE0-D3(BJ) saddle search and vibrations, in the DFT code (19 atoms): 122 s on 8 vCPUs (AMD EPYC)."]}